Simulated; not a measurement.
{"formula": "Bi2MnTe4", "space_group": "R-3m", "property": "the optical frequencies, with the atoms that move in each", "method": {"name": "lattice dynamics at Γ, starting from the crystal as relaxed in BEEF-vdW", "program": "VASP 6.6.1", "run_in": "BEEF-vdW", "as_run": ["VASP calculated the vibrations at Γ from displacements in BEEF-vdW, for the relaxed crystal, in its magnetic order and averaged over that order's domains."], "in_general": "The harmonic frequencies at the zone centre of the primitive cell are calculated in the ground state's own method and magnetic order, for a metal or an insulator. They leave out the longitudinal shift, anharmonicity and the rest of the zone, so they can't show that a crystal is stable. Against 15 or more crystals' measurements, r²SCAN's and HSE06's highest frequency was typically 2 or 3% off, more if soft. Our DFT code gives the force constants, or VASP the forces on displaced atoms, from which our own scripts take them. The scripts impose the crystal's symmetry and the acoustic sum rule, and find the modes."}, "notes": ["VASP calculated the vibrations at Γ from displacements in BEEF-vdW, for the relaxed crystal, in its magnetic order and averaged over that order's domains."], "values": {"lowest_optical_vibration_at_Γ_in_cm⁻¹": 25, "highest_vibration_at_Γ_without_the_longitudinal_shift_in_cm⁻¹": 143}, "structure": {"cell": {"a": 4.396, "c": 42.844}, "sites": [["Bi", "6c", 0, 0, 0.4205], ["Mn", "3a", 0, 0, 0], ["Te", "6c", 0, 0, 0.1281], ["Te", "6c", 0, 0, 0.2972]], "relaxed_in": "BEEF-vdW", "starting_structure": "a measured one from the Crystallography Open Database"}, "notes_on_the_results": {"notes": ["Optical vibrations at Γ in cm⁻¹, each with the element that has the largest share of its kinetic energy: 25 (×2, 64% Bi), 41 (53% Bi), 47 (×2, 57% Te), 58 (×2, 82% Te), 78 (80% Te), 83 (×2, 48% Te), 100 (×2, 82% Te), 108 (100% Te), 112 (×2, 47% Mn), 124 (57% Mn), 141 (53% Te), 143 (36% Te). In a polar crystal these are the transverse frequencies.", "Each element's frequency in cm⁻¹, if one of its atoms moved in every primitive cell, all in step, with the other atoms held, as a root mean square over sites and directions: Bi 71, Mn 105 and Te 83. The root mean square of all the frequencies at Γ, with the three acoustic ones as zero, is 83 cm⁻¹."]}, "run_times": {"this_calculation": ["VASP, BEEF-vdW forces in one displaced cell for Γ phonons, 14 runs (14 atoms, 49 k-points, spin-polarised): 7.0 to 14 min each on 16 vCPUs, summing to 2.3 h."]}}